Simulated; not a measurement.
{"material": "amorphous Ge₂₃Ga₁₇Se₆₀", "nominal_atomic_percent": {"Ga": 17.0, "Ge": 23.0, "Se": 60.0}, "how_its_cells_were_made": "A learned potential (a NEP) cooled 6 melts of about 100 atoms (starting temperature 1200 K) at 0.7 K/ps, under 0.3 GPa, and another, PET-MAD, annealed them. VASP, in r²SCAN+rVV10 without spin, then relaxed each glass's atoms and volume at 0 K. The melts were cooled under a load, which was chosen to bring six trial glasses near their measured densities. So fast a quench leaves more disorder than a real glass has, and the composition may really crystallise or unmix.", "cells": 6, "density": {"method": "The volume that VASP's r²SCAN+rVV10 gave after the learned potential's quench.", "known_error": "It was about 4% under the measured density in 32 chalcogenide glasses and films.", "g_per_cm3": 4.61}, "thermal_conductivity": {"method": "Calculated by the harmonic theory of Allen and Feldman, in r²SCAN+rVV10 without spin, by our plane-wave PAW DFT code. That relaxed each cell's atoms again at its volume, to 0.003 eV/Å, and found its force constants by perturbation theory, at 420 eV and Γ. They were interpolated to 4×4×4 wavevectors, with the long-ranged forces of the Born charges. A mode's diffusivity sums its couplings to the others by the heat flux, and we gave that sum's delta function a Gaussian's standard deviation of 0.42 to 0.47 meV, which is four spacings of the lower half of the modes. The modes have Bose–Einstein statistics, and the structure is frozen at every temperature. Anharmonicity, the long free paths of sound waves, any electrons' heat and a film's interfaces are left out.", "known_error": "It usually reads low, and it failed its check on changes. For about 35 chalcogenide glasses and films at room temperature, it gave a median of about 0.75 of the measured value, and 0.6 to 1.15 for eight in ten. Most bulk selenides read about 0.7, as did Ge₂Sb₂Te₅, the best-measured film, while one laboratory's films and two Te-rich glasses mostly read high. It followed the changes among bulk Ge–Ga–Se glasses, but among like tellurides it did worse than assuming none. Other temperatures are unchecked, and many such glasses soften or crystallise below 600 K.", "numerical_tests": "In tests on about ten chalcogenide cells, another k-point moved the value at 300 K by up to 4%, and the recommended 500 eV by about 1% at most. Leaving out the Born charges' forces lowered it by 2 to 6%. VASP's force constants, with our own sum, gave 7% more in one cell. Twice the atoms moved GeSe₂'s by −1 ± 3%.", "at_300_k_w_per_m_k": 0.199, "its_standard_error_over_the_cells": 0.004, "by_cell_at_300_k_w_per_m_k": {"1": 0.211, "2": 0.197, "3": 0.208, "4": 0.197, "5": 0.191, "6": 0.19}, "thermal_diffusivity_at_300_k_mm2_per_s": 0.139, "by_temperature_w_per_m_k": {"100 K": 0.172, "150 K": 0.187, "200 K": 0.194, "250 K": 0.197, "300 K": 0.199, "400 K": 0.201, "500 K": 0.202, "600 K": 0.203}}, "minimum_thermal_conductivity": {"method": "Cahill and Pohl's formula, for comparison, with the speeds of sound from Voigt's averages of VASP's r²SCAN+rVV10 elastic constants. For those a learned potential proposed how the ions follow a strain.", "known_error": "It reads high. For about 35 chalcogenides, the value at 300 K was a median 1.3 times the measured one, and 1.1 to 2.1 for eight in ten. Such cells' Young's moduli average about 14% under the measured ones, so the speeds are probably a little low.", "longitudinal_and_transverse_speeds_km_per_s": [2.79, 1.56], "at_300_k_w_per_m_k": 0.35, "at_high_temperature_w_per_m_k": 0.36}, "thermodynamics": {"method": "Our harmonic sums over the same r²SCAN+rVV10 modes of our DFT code, at constant volume.", "known_error": "They weren't checked against measurements. They leave out anharmonicity, expansion, the glass transition and the configurational entropy.", "heat_capacity_j_per_g_k": {"100 K": 0.222, "150 K": 0.269, "200 K": 0.291, "250 K": 0.304, "300 K": 0.311, "400 K": 0.318, "500 K": 0.322, "600 K": 0.324}, "vibrational_entropy_at_300_k_j_per_k_and_mole_of_atoms": 38.9, "zero_point_energy_mev_per_atom": 28.0}, "vibrations": {"method": "Our sums over the same harmonic r²SCAN+rVV10 modes and Allen–Feldman diffusivities of our DFT code, with the cells pooled. A participation ratio is 1 where all atoms share a mode's energy equally.", "known_error": "They weren't checked against measurements. In four cells of various glasses, VASP's wavenumbers agreed within about 5 cm⁻¹ (root mean square). So small a cell describes the lowest band poorly, and overstates a localised mode's participation ratio.", "columns": ["per cent of the modes", "their mean diffusivity in mm²/s", "per cent of the conductivity at 300 K", "their mean participation ratio at Γ", "per cent of the infrared intensity at Γ, by the Born charges of every cell"], "by_wavenumber_per_cm": {"0 to 20": [1.0, 0.872, 6.6, 0.19, 0.0], "20 to 40": [6.0, 0.38, 17.3, 0.42, 0.6], "40 to 60": [9.3, 0.254, 17.9, 0.46, 1.4], "60 to 80": [11.6, 0.199, 17.3, 0.5, 2.6], "80 to 100": [10.5, 0.174, 13.6, 0.49, 3.1], "100 to 120": [7.8, 0.138, 8.0, 0.44, 3.6], "120 to 140": [5.2, 0.087, 3.4, 0.34, 3.7], "140 to 160": [4.1, 0.042, 1.2, 0.18, 4.9], "160 to 180": [4.8, 0.039, 1.3, 0.18, 5.8], "180 to 200": [7.3, 0.054, 2.8, 0.25, 10.0], "200 to 220": [6.5, 0.048, 2.2, 0.21, 13.2], "220 to 240": [5.7, 0.059, 2.3, 0.22, 14.3], "240 to 260": [5.6, 0.057, 2.2, 0.2, 12.5], "260 to 280": [6.2, 0.053, 2.2, 0.19, 11.5], "280 to 300": [4.9, 0.038, 1.2, 0.15, 7.5], "300 to 320": [3.1, 0.021, 0.4, 0.08, 4.5], "320 to 340": [0.5, 0.005, 0.0, 0.04, 0.9]}}, "dielectric_response": {"method": "Perturbation theory in r²SCAN+rVV10 by our DFT code, on one shifted k-point, with the ions' part from the harmonic modes at Γ. One soft mode can dominate that part in a cell, so these are medians over every cell.", "known_error": "These weren't checked against measurements, and defect levels in a quenched cell's gap can inflate them. In 99 chalcogenide cells the electronic constant was a median 6% above that of a method in VASP, and the static one 9%. In cell 6, the program warned that the k-points may be too few for this response.", "electronic_dielectric_constant": 7.39, "static_dielectric_constant": 12.9, "mean_born_charges_e": {"Ga": 2.47, "Ge": 2.37, "Se": -1.61}}, "run_times": ["r²SCAN+rVV10 relaxation, perturbation theory with a field and Allen–Feldman sums in our DFT code, 6 runs (96 to 104 atoms): 2,537 to 3,860 s each on 16 vCPUs (AMD EPYC)."]}